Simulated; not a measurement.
{"formula": "Tm3Ir3Ga8", "space_group": "Immm", "property": "Bader charges", "method": {"name": "r²SCAN, with Bader's analysis of the density", "program": "our DFT code", "known_error": "In our tests on ten compounds of lanthanides with 4f in the core, our DFT code's charge on the lanthanide was 0.03 to 0.08 e higher than VASP's, and no other element's differed by more."}, "notes": ["Sites are numbered by element in the order of the structure's list, and are given only where an element's atoms differ by 0.05 e or more.", "A Bader charge is not an oxidation state: in a salt it's usually smaller, and in an alloy it also counts how the atoms share the space.", "Our own script averages the atoms' charges, and gives any maximum of the density on a bond between two like atoms of a non-metal or metalloid to those atoms.", "Electrons between the atoms, as in an electride, count as an atom's unless the density has a maximum there.", "The values leave out spin–orbit coupling.", "The remaining notes are on the crystal's structure and ground state.", "Tm is calculated as trivalent, with its 4f electrons held in the core, so their moment and levels are left out. Its PAW file is pslibrary's, regenerated with an added f projector that was set by agreement with VASP.", "The ground state's values with spin–orbit coupling are our DFT code's without it, plus the changes that VASP finds in r²SCAN, since our DFT code can't add it with our PAW files that hold 4f electrons in the core."], "structure": {"cell": {"a": 4.137, "b": 9.707, "c": 12.225}, "sites": [["Tm", "2a", 0, 0, 0], ["Tm", "4i", 0, 0, 0.3331], ["Ir", "2d", 0.5, 0, 0.5], ["Ir", "4h", 0, 0.223, 0.5], ["Ga", "8l", 0, 0.2843, 0.1239], ["Ga", "8l", 0, 0.3712, 0.3289]], "relaxed_in": "r²SCAN", "starting_structure": "a calculated one from the Materials Project"}, "values": {"mean_charges_e": {"Tm": 1.64, "Ir": -1.3, "Ga": -0.13}, "charges_of_unlike_sites_e": {"Ir1": -1.11, "Ir2": -1.4, "Ga1": 0.07, "Ga2": -0.33}, "mean_basin_volumes_Å3": {"Tm": 15.4, "Ir": 21.3, "Ga": 16.9}}, "ground_state": {"method": "r²SCAN", "program": "our DFT code", "energy_above_hull_meV_per_atom": 64, "magnetic_order_without_4f_moments": "none"}, "run_times": {"this_property": ["Our DFT code, r²SCAN single point with Bader charges (14 atoms, 375 k-points): 23 s on 16 vCPUs (AMD EPYC)."]}}